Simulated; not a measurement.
{"series": "an interstitial at one place by the interface (at atom O222) in a stack of amorphous SiO₂ on amorphous InGaZnO₄, by its element", "what_changes": "its element", "about": "These values are gathered from the members' own records, and the series may have further members that aren't given here. A pair of members is compared in the methods that have both. The methods disagree on it if two put it in opposite orders, each by more than any stated margin, and it's otherwise too close to tell if one is within that margin. Signs are counted likewise. A percentage is null where the mean size is within the margin. Agreement between methods doesn't show that they're right.", "quantities": [{"quantity": "the formation energy of charge +2, in eV, with atoms exchanged with their elements and the Fermi level at the valence edge of amorphous InGaZnO₄"}, {"quantity": "the formation energy of charge +1, in eV, with atoms exchanged with their elements and the Fermi level at the valence edge of amorphous InGaZnO₄"}, {"quantity": "the formation energy of charge +3, in eV, with atoms exchanged with their elements and the Fermi level at the valence edge of amorphous InGaZnO₄"}, {"quantity": "the level +2/+1, in eV over the valence edge of amorphous InGaZnO₄", "methods_and_checks": ["Plane-wave PAW DFT, with waves that fade out about a cutoff of 510 eV and end at 561, the one k-point (¼, ¼, ¼) and 0.01 eV of Gaussian smearing. The meta-GGA r²SCAN and the screened hybrid HSE06 each relaxed all the atoms, at a fixed lattice. Each cell is a periodic stack of 200 to 350 atoms or so, and a charge's images are corrected for in a model of layered dielectrics. Each charge has the lowest form that a search found near that site with the charge kept at the defect. Where a level lies outside the stack's gap, one of its charges is only metastable, and may lie several eV over a form that gives its carrier to the bands. A layer's band edges are calculated apart, in the same functional on a k-mesh, and lined up by the potential at its inner atoms. They are the bulk material's, and lack a thin layer's confinement, though a monolayer's are those of the lone sheet. A crystal's have r²SCAN's shift from spin–orbit coupling, which nothing else has, and a glass's lie in the tails of its bands. Against 10 measured levels of dangling bonds at Si and SiC under SiO₂, HSE06 was 0.58 eV off on average (28% of the gap). That failed our check, as it did no better between like cases than predicting no change. On Si its +1/0 levels were on average 0.31 eV too low (28%), and its 0/−1 levels 0.13 eV too high (12%). On SiC those of a C adatom over a second-layer C, which may not be the measured centre, were 2.01 eV too high (62%). Against 46 measured levels of main-group defects in bulk crystals, placed in the middle of such stacks' channels, HSE06 gave a value for 43, and was 0.13 eV off on average (7% of the gap). That missed our marks, but beat predicting no change between like cases. Against 24 measured levels of transition metals placed likewise, HSE06 was 0.18 eV off on average (13% of the gap). That passed our check. Against 9 measured levels in insulators, which are less surely assigned, HSE06 gave a value for 7, and was 0.54 eV off on average (8% of the insulator's calculated gap), mostly too low. That missed our marks, but beat predicting no change between like cases. Against 36 measured valence offsets at insulators, HSE06 was 0.73 eV off on average (36% of their size), mostly too low. That missed our marks, but beat predicting no change between like cases. HSE06's isotropic hyperfine couplings were a median of 22% from 9 measured ones. That missed our marks, but beat predicting no change between like cases."], "members": [{"member": "interstitial B, in charge +2, 0.0 Å into the amorphous SiO₂ from interface 2, amorphous InGaZnO₄ over amorphous SiO₂; in charge +1, 0.6 Å into the amorphous SiO₂ from interface 2, amorphous InGaZnO₄ over amorphous SiO₂ (started beside O222)", "note": "In HSE06 these two charges are never the lowest together. In HSE06 these atoms have left their sites in the clean stack, by up to 3.4 Å: in charge +3, O222. The energies and levels of such a charge include that rearrangement. In charge +3 the atoms ended in different forms in HSE06 and r²SCAN, so part of their difference is one of structure. In HSE06's charge +3 the stack has rebonded well beyond the defect, and an atom over 5 Å away has moved by over 1 Å. Its energy and levels include that rearrangement. In HSE06's charge +3 the added atom has pushed one of the stack's own over 2 Å away. The place given is the added atom's, and the trap may lie several Å from it. A cell of twice the area moves HSE06's energy of charge +2 by +0.17 eV, so the values aren't converged to better than that. In HSE06's charge +3 and +1 the atoms that have moved or rebonded reach nearly or right across the cell, so that form may need its own periodic images. ", "HSE06": 1.51, "HISS": 2.25, "TASK": 1.1, "r²SCAN": 0.82}, {"member": "interstitial C, in charge +2, 1.1 Å into the amorphous InGaZnO₄ from interface 2, amorphous InGaZnO₄ over amorphous SiO₂; in charge +1, 1.8 Å into the amorphous InGaZnO₄ from interface 2, amorphous InGaZnO₄ over amorphous SiO₂ (started beside O222)", "note": "In HSE06 these two charges are never the lowest together. In HSE06 these atoms have left their sites in the clean stack, by up to 2.0 Å: in charge +1 and 0, O75. The energies and levels of such a charge include that rearrangement. In charge +2 the atoms ended in different forms in HSE06 and r²SCAN, so part of their difference is one of structure. In HSE06's charge 0 the added atom has pushed one of the stack's own over 2 Å away. The place given is the added atom's, and the trap may lie several Å from it. In a cell of twice the area, charge 0 relaxed to other bonds, which is part of its change there.", "HSE06": 2.85, "HISS": 3.57, "TASK": 1.93, "r²SCAN": 1.86}, {"member": "interstitial Cu, in charge +2, 0.5 Å into the amorphous SiO₂ from interface 2, amorphous InGaZnO₄ over amorphous SiO₂; in charge +1, 0.2 Å into the amorphous InGaZnO₄ from interface 2, amorphous InGaZnO₄ over amorphous SiO₂ (started beside O222)", "note": "A cell of twice the area moves HSE06's energy of charge +3 by +0.54 eV and +2 by +0.25 eV, so the values aren't converged to better than that. In a cell of twice the area, charge +2 relaxed to other bonds, which is part of its change there.", "HSE06": 2.16, "HISS": 2.65, "TASK": 1.31, "r²SCAN": 1.27}, {"member": "interstitial N, in charge +2, 1.1 Å into the amorphous InGaZnO₄ from interface 2, amorphous InGaZnO₄ over amorphous SiO₂; in charge +1, 1.8 Å into the amorphous InGaZnO₄ from interface 2, amorphous InGaZnO₄ over amorphous SiO₂ (started beside O222)", "note": "In HSE06 these atoms have left their sites in the clean stack, by up to 1.8 Å: in charge −1, O222. The energies and levels of such a charge include that rearrangement. ", "HSE06": 1.42, "HISS": 1.94, "TASK": -0.18, "r²SCAN": 0.33}, {"member": "interstitial O, in charge +2, 1.6 Å into the amorphous InGaZnO₄ from interface 2, amorphous InGaZnO₄ over amorphous SiO₂; in charge +1, 1.7 Å into the amorphous InGaZnO₄ from interface 2, amorphous InGaZnO₄ over amorphous SiO₂ (started beside O222)", "note": "In charge −2 the atoms ended in different forms in HSE06 and r²SCAN, so part of their difference is one of structure. A cell of twice the area moves HSE06's energy of charge +2 by +0.23 eV and −2 by +0.34 eV, so the values aren't converged to better than that. In a cell of twice the area, charge −1 relaxed to other bonds, which is part of its change there.", "HSE06": 0.35, "HISS": 0.72, "TASK": -0.25}], "agreement": {"margin": 0.05, "HISS against HSE06": {"on_each_member's_sign": {"agree": 5, "disagree": 0}, "on_each_pair's_order": {"agree": 10, "disagree": 0}, "mean_difference": 0.568, "mean_absolute_difference_as_percent_of_the_mean_size": 34.3, "mean_absolute_difference_in_changes_between_members_as_percent_of_their_mean_size": 16.9}, "TASK against HSE06": {"on_each_member's_sign": {"agree": 3, "disagree": 2}, "on_each_pair's_order": {"agree": 10, "disagree": 0}, "mean_difference": -0.876, "mean_absolute_difference_as_percent_of_the_mean_size": 52.8, "mean_absolute_difference_in_changes_between_members_as_percent_of_their_mean_size": 47.0}, "r²SCAN against HSE06": {"on_each_member's_sign": {"agree": 4, "disagree": 0}, "on_each_pair's_order": {"agree": 6, "disagree": 0}, "mean_difference": -0.915, "mean_absolute_difference_as_percent_of_the_mean_size": 46.1, "mean_absolute_difference_in_changes_between_members_as_percent_of_their_mean_size": 26.3}}}, {"quantity": "the level +3/+2, in eV over the valence edge of amorphous InGaZnO₄", "methods_and_checks": ["Plane-wave PAW DFT, with waves that fade out about a cutoff of 510 eV and end at 561, the one k-point (¼, ¼, ¼) and 0.01 eV of Gaussian smearing. The meta-GGA r²SCAN and the screened hybrid HSE06 each relaxed all the atoms, at a fixed lattice. Each cell is a periodic stack of 200 to 350 atoms or so, and a charge's images are corrected for in a model of layered dielectrics. Each charge has the lowest form that a search found near that site with the charge kept at the defect. Where a level lies outside the stack's gap, one of its charges is only metastable, and may lie several eV over a form that gives its carrier to the bands. A layer's band edges are calculated apart, in the same functional on a k-mesh, and lined up by the potential at its inner atoms. They are the bulk material's, and lack a thin layer's confinement, though a monolayer's are those of the lone sheet. A crystal's have r²SCAN's shift from spin–orbit coupling, which nothing else has, and a glass's lie in the tails of its bands. Against 10 measured levels of dangling bonds at Si and SiC under SiO₂, HSE06 was 0.58 eV off on average (28% of the gap). That failed our check, as it did no better between like cases than predicting no change. On Si its +1/0 levels were on average 0.31 eV too low (28%), and its 0/−1 levels 0.13 eV too high (12%). On SiC those of a C adatom over a second-layer C, which may not be the measured centre, were 2.01 eV too high (62%). Against 46 measured levels of main-group defects in bulk crystals, placed in the middle of such stacks' channels, HSE06 gave a value for 43, and was 0.13 eV off on average (7% of the gap). That missed our marks, but beat predicting no change between like cases. Against 24 measured levels of transition metals placed likewise, HSE06 was 0.18 eV off on average (13% of the gap). That passed our check. Against 9 measured levels in insulators, which are less surely assigned, HSE06 gave a value for 7, and was 0.54 eV off on average (8% of the insulator's calculated gap), mostly too low. That missed our marks, but beat predicting no change between like cases. Against 36 measured valence offsets at insulators, HSE06 was 0.73 eV off on average (36% of their size), mostly too low. That missed our marks, but beat predicting no change between like cases. HSE06's isotropic hyperfine couplings were a median of 22% from 9 measured ones. That missed our marks, but beat predicting no change between like cases."], "members": [{"member": "interstitial B, in charge +3, 0.7 Å into the amorphous SiO₂ from interface 2, amorphous InGaZnO₄ over amorphous SiO₂; in charge +2, 0.0 Å into the amorphous SiO₂ from interface 2, amorphous InGaZnO₄ over amorphous SiO₂ (started beside O222)", "note": "In HSE06 these two charges are never the lowest together. In HSE06 these atoms have left their sites in the clean stack, by up to 3.4 Å: in charge +3, O222. The energies and levels of such a charge include that rearrangement. In charge +3 the atoms ended in different forms in HSE06 and r²SCAN, so part of their difference is one of structure. In HSE06's charge +3 the stack has rebonded well beyond the defect, and an atom over 5 Å away has moved by over 1 Å. Its energy and levels include that rearrangement. In HSE06's charge +3 the added atom has pushed one of the stack's own over 2 Å away. The place given is the added atom's, and the trap may lie several Å from it. A cell of twice the area moves HSE06's energy of charge +2 by +0.17 eV, so the values aren't converged to better than that. In HSE06's charge +3 and +1 the atoms that have moved or rebonded reach nearly or right across the cell, so that form may need its own periodic images. ", "HSE06": 4.52, "HISS": 5.09, "TASK": 3.71, "r²SCAN": 3.29}, {"member": "interstitial Cu, in charge +3, 0.2 Å into the amorphous SiO₂ from interface 2, amorphous InGaZnO₄ over amorphous SiO₂; in charge +2, 0.5 Å into the amorphous SiO₂ from interface 2, amorphous InGaZnO₄ over amorphous SiO₂ (started beside O222)", "note": "A cell of twice the area moves HSE06's energy of charge +3 by +0.54 eV and +2 by +0.25 eV, so the values aren't converged to better than that. In a cell of twice the area, charge +2 relaxed to other bonds, which is part of its change there.", "HSE06": -0.29, "HISS": -0.17, "TASK": -0.33}, {"member": "interstitial N, in charge +3, 1.1 Å into the amorphous InGaZnO₄ from interface 2, amorphous InGaZnO₄ over amorphous SiO₂; in charge +2, 1.1 Å into the amorphous InGaZnO₄ from interface 2, amorphous InGaZnO₄ over amorphous SiO₂ (started beside O222)", "note": "In HSE06 these atoms have left their sites in the clean stack, by up to 1.8 Å: in charge −1, O222. The energies and levels of such a charge include that rearrangement. ", "HSE06": 0.81, "HISS": 1.14, "TASK": 0.1, "r²SCAN": -0.02}], "agreement": {"margin": 0.05, "HISS against HSE06": {"on_each_member's_sign": {"agree": 3, "disagree": 0}, "on_each_pair's_order": {"agree": 3, "disagree": 0}, "mean_difference": 0.34, "mean_absolute_difference_as_percent_of_the_mean_size": 18.1, "mean_absolute_difference_in_changes_between_members_as_percent_of_their_mean_size": 9.4}, "TASK against HSE06": {"on_each_member's_sign": {"agree": 3, "disagree": 0}, "on_each_pair's_order": {"agree": 3, "disagree": 0}, "mean_difference": -0.52, "mean_absolute_difference_as_percent_of_the_mean_size": 27.8, "mean_absolute_difference_in_changes_between_members_as_percent_of_their_mean_size": 16.0}, "r²SCAN against HSE06": {"on_each_member's_sign": {"agree": 1, "disagree": 0, "too_close_to_tell": 1}, "on_each_pair's_order": {"agree": 1, "disagree": 0}, "mean_difference": -1.03, "mean_absolute_difference_as_percent_of_the_mean_size": 38.6, "mean_absolute_difference_in_changes_between_members_as_percent_of_their_mean_size": 10.8}}}, {"quantity": "the formation energy of charge 0, in eV, with atoms exchanged with their elements"}, {"quantity": "the level +1/0, in eV over the valence edge of amorphous InGaZnO₄", "methods_and_checks": ["Plane-wave PAW DFT, with waves that fade out about a cutoff of 510 eV and end at 561, the one k-point (¼, ¼, ¼) and 0.01 eV of Gaussian smearing. The meta-GGA r²SCAN and the screened hybrid HSE06 each relaxed all the atoms, at a fixed lattice. Each cell is a periodic stack of 200 to 350 atoms or so, and a charge's images are corrected for in a model of layered dielectrics. Each charge has the lowest form that a search found near that site with the charge kept at the defect. Where a level lies outside the stack's gap, one of its charges is only metastable, and may lie several eV over a form that gives its carrier to the bands. A layer's band edges are calculated apart, in the same functional on a k-mesh, and lined up by the potential at its inner atoms. They are the bulk material's, and lack a thin layer's confinement, though a monolayer's are those of the lone sheet. A crystal's have r²SCAN's shift from spin–orbit coupling, which nothing else has, and a glass's lie in the tails of its bands. Against 10 measured levels of dangling bonds at Si and SiC under SiO₂, HSE06 was 0.58 eV off on average (28% of the gap). That failed our check, as it did no better between like cases than predicting no change. On Si its +1/0 levels were on average 0.31 eV too low (28%), and its 0/−1 levels 0.13 eV too high (12%). On SiC those of a C adatom over a second-layer C, which may not be the measured centre, were 2.01 eV too high (62%). Against 46 measured levels of main-group defects in bulk crystals, placed in the middle of such stacks' channels, HSE06 gave a value for 43, and was 0.13 eV off on average (7% of the gap). That missed our marks, but beat predicting no change between like cases. Against 24 measured levels of transition metals placed likewise, HSE06 was 0.18 eV off on average (13% of the gap). That passed our check. Against 9 measured levels in insulators, which are less surely assigned, HSE06 gave a value for 7, and was 0.54 eV off on average (8% of the insulator's calculated gap), mostly too low. That missed our marks, but beat predicting no change between like cases. Against 36 measured valence offsets at insulators, HSE06 was 0.73 eV off on average (36% of their size), mostly too low. That missed our marks, but beat predicting no change between like cases. HSE06's isotropic hyperfine couplings were a median of 22% from 9 measured ones. That missed our marks, but beat predicting no change between like cases."], "members": [{"member": "interstitial C, in charge +1, 1.8 Å into the amorphous InGaZnO₄ from interface 2, amorphous InGaZnO₄ over amorphous SiO₂; in charge 0, 1.4 Å into the amorphous InGaZnO₄ from interface 2, amorphous InGaZnO₄ over amorphous SiO₂ (started beside O222)", "note": "In HSE06 these two charges are never the lowest together. In HSE06 these atoms have left their sites in the clean stack, by up to 2.0 Å: in charge +1 and 0, O75. The energies and levels of such a charge include that rearrangement. In charge +2 the atoms ended in different forms in HSE06 and r²SCAN, so part of their difference is one of structure. In HSE06's charge 0 the added atom has pushed one of the stack's own over 2 Å away. The place given is the added atom's, and the trap may lie several Å from it. In a cell of twice the area, charge 0 relaxed to other bonds, which is part of its change there.", "HSE06": 1.33, "HISS": 1.85, "TASK": 0.48, "r²SCAN": 0.42}, {"member": "interstitial Cl, in charge +1, 0.3 Å into the amorphous InGaZnO₄ from interface 2, amorphous InGaZnO₄ over amorphous SiO₂; in charge 0, 0.1 Å into the amorphous InGaZnO₄ from interface 2, amorphous InGaZnO₄ over amorphous SiO₂ (started beside O222)", "note": "In HSE06 these two charges are never the lowest together.", "HSE06": 1.98, "HISS": 2.48, "TASK": 0.91, "r²SCAN": 0.93}, {"member": "interstitial N, in charge +1, 1.8 Å into the amorphous InGaZnO₄ from interface 2, amorphous InGaZnO₄ over amorphous SiO₂; in charge 0, 1.8 Å into the amorphous InGaZnO₄ from interface 2, amorphous InGaZnO₄ over amorphous SiO₂ (started beside O222)", "note": "In HSE06 these atoms have left their sites in the clean stack, by up to 1.8 Å: in charge −1, O222. The energies and levels of such a charge include that rearrangement. ", "HSE06": 1.82, "HISS": 2.3, "TASK": 1.24, "r²SCAN": 0.98}, {"member": "interstitial O, in charge +1, 1.7 Å into the amorphous InGaZnO₄ from interface 2, amorphous InGaZnO₄ over amorphous SiO₂; in charge 0, 1.7 Å into the amorphous InGaZnO₄ from interface 2, amorphous InGaZnO₄ over amorphous SiO₂ (started beside O222)", "note": "In charge −2 the atoms ended in different forms in HSE06 and r²SCAN, so part of their difference is one of structure. A cell of twice the area moves HSE06's energy of charge +2 by +0.23 eV and −2 by +0.34 eV, so the values aren't converged to better than that. In a cell of twice the area, charge −1 relaxed to other bonds, which is part of its change there.", "HSE06": 1.03, "HISS": 1.42, "TASK": 0.23, "r²SCAN": 0.23}], "agreement": {"margin": 0.05, "HISS against HSE06": {"on_each_member's_sign": {"agree": 4, "disagree": 0}, "on_each_pair's_order": {"agree": 6, "disagree": 0}, "mean_difference": 0.472, "mean_absolute_difference_as_percent_of_the_mean_size": 30.7, "mean_absolute_difference_in_changes_between_members_as_percent_of_their_mean_size": 12.3}, "TASK against HSE06": {"on_each_member's_sign": {"agree": 4, "disagree": 0}, "on_each_pair's_order": {"agree": 5, "disagree": 1}, "mean_difference": -0.825, "mean_absolute_difference_as_percent_of_the_mean_size": 53.6, "mean_absolute_difference_in_changes_between_members_as_percent_of_their_mean_size": 45.5}, "r²SCAN against HSE06": {"on_each_member's_sign": {"agree": 4, "disagree": 0}, "on_each_pair's_order": {"agree": 5, "disagree": 0, "too_close_to_tell": 1}, "mean_difference": -0.9, "mean_absolute_difference_as_percent_of_the_mean_size": 58.4, "mean_absolute_difference_in_changes_between_members_as_percent_of_their_mean_size": 24.6}}}, {"quantity": "the formation energy of charge −1, in eV, with atoms exchanged with their elements and the Fermi level at the valence edge of amorphous InGaZnO₄"}, {"quantity": "the level +1/−1, in eV over the valence edge of amorphous InGaZnO₄", "methods_and_checks": ["Plane-wave PAW DFT, with waves that fade out about a cutoff of 510 eV and end at 561, the one k-point (¼, ¼, ¼) and 0.01 eV of Gaussian smearing. The meta-GGA r²SCAN and the screened hybrid HSE06 each relaxed all the atoms, at a fixed lattice. Each cell is a periodic stack of 200 to 350 atoms or so, and a charge's images are corrected for in a model of layered dielectrics. Each charge has the lowest form that a search found near that site with the charge kept at the defect. Where a level lies outside the stack's gap, one of its charges is only metastable, and may lie several eV over a form that gives its carrier to the bands. A layer's band edges are calculated apart, in the same functional on a k-mesh, and lined up by the potential at its inner atoms. They are the bulk material's, and lack a thin layer's confinement, though a monolayer's are those of the lone sheet. A crystal's have r²SCAN's shift from spin–orbit coupling, which nothing else has, and a glass's lie in the tails of its bands. Against 10 measured levels of dangling bonds at Si and SiC under SiO₂, HSE06 was 0.58 eV off on average (28% of the gap). That failed our check, as it did no better between like cases than predicting no change. On Si its +1/0 levels were on average 0.31 eV too low (28%), and its 0/−1 levels 0.13 eV too high (12%). On SiC those of a C adatom over a second-layer C, which may not be the measured centre, were 2.01 eV too high (62%). Against 46 measured levels of main-group defects in bulk crystals, placed in the middle of such stacks' channels, HSE06 gave a value for 43, and was 0.13 eV off on average (7% of the gap). That missed our marks, but beat predicting no change between like cases. Against 24 measured levels of transition metals placed likewise, HSE06 was 0.18 eV off on average (13% of the gap). That passed our check. Against 9 measured levels in insulators, which are less surely assigned, HSE06 gave a value for 7, and was 0.54 eV off on average (8% of the insulator's calculated gap), mostly too low. That missed our marks, but beat predicting no change between like cases. Against 36 measured valence offsets at insulators, HSE06 was 0.73 eV off on average (36% of their size), mostly too low. That missed our marks, but beat predicting no change between like cases. HSE06's isotropic hyperfine couplings were a median of 22% from 9 measured ones. That missed our marks, but beat predicting no change between like cases."], "members": [{"member": "interstitial Cl, in charge +1, 0.3 Å into the amorphous InGaZnO₄ from interface 2, amorphous InGaZnO₄ over amorphous SiO₂; in charge −1, 0.0 Å into the amorphous InGaZnO₄ from interface 2, amorphous InGaZnO₄ over amorphous SiO₂ (started beside O222)", "HSE06": 1.48, "HISS": 1.91, "TASK": 0.44, "r²SCAN": 0.58}, {"member": "interstitial F, in charge +1, 1.7 Å into the amorphous InGaZnO₄ from interface 2, amorphous InGaZnO₄ over amorphous SiO₂; in charge −1, 0.7 Å into the amorphous InGaZnO₄ from interface 2, amorphous InGaZnO₄ over amorphous SiO₂ (started beside O222)", "note": "In HSE06 these atoms have left their sites in the clean stack, by up to 2.4 Å: in charge +1, O95. The energies and levels of such a charge include that rearrangement. In HSE06's charge +1 the stack's own anions have bonded to each other (O95–O227), which takes two holes. A level that makes such a bond may be the stack's own, and the search reaches it beside only some defects. In HSE06's charge +1 the added atom has pushed one of the stack's own over 2 Å away. The place given is the added atom's, and the trap may lie several Å from it.", "HSE06": 0.94, "HISS": 1.4, "TASK": -0.24, "r²SCAN": -0.04}, {"member": "interstitial H, in charge +1, 0.6 Å into the amorphous SiO₂ from interface 2, amorphous InGaZnO₄ over amorphous SiO₂; in charge −1, 1.1 Å into the amorphous InGaZnO₄ from interface 2, amorphous InGaZnO₄ over amorphous SiO₂ (started beside O222)", "note": "In HSE06's charge −1 the stack has rebonded well beyond the defect, and an atom over 5 Å away has moved by over 1 Å. Its energy and levels include that rearrangement.", "TASK": 2.68, "r²SCAN": 2.59}]}, {"quantity": "the level 0/−1, in eV over the valence edge of amorphous InGaZnO₄", "methods_and_checks": ["Plane-wave PAW DFT, with waves that fade out about a cutoff of 510 eV and end at 561, the one k-point (¼, ¼, ¼) and 0.01 eV of Gaussian smearing. The meta-GGA r²SCAN and the screened hybrid HSE06 each relaxed all the atoms, at a fixed lattice. Each cell is a periodic stack of 200 to 350 atoms or so, and a charge's images are corrected for in a model of layered dielectrics. Each charge has the lowest form that a search found near that site with the charge kept at the defect. Where a level lies outside the stack's gap, one of its charges is only metastable, and may lie several eV over a form that gives its carrier to the bands. A layer's band edges are calculated apart, in the same functional on a k-mesh, and lined up by the potential at its inner atoms. They are the bulk material's, and lack a thin layer's confinement, though a monolayer's are those of the lone sheet. A crystal's have r²SCAN's shift from spin–orbit coupling, which nothing else has, and a glass's lie in the tails of its bands. Against 10 measured levels of dangling bonds at Si and SiC under SiO₂, HSE06 was 0.58 eV off on average (28% of the gap). That failed our check, as it did no better between like cases than predicting no change. On Si its +1/0 levels were on average 0.31 eV too low (28%), and its 0/−1 levels 0.13 eV too high (12%). On SiC those of a C adatom over a second-layer C, which may not be the measured centre, were 2.01 eV too high (62%). Against 46 measured levels of main-group defects in bulk crystals, placed in the middle of such stacks' channels, HSE06 gave a value for 43, and was 0.13 eV off on average (7% of the gap). That missed our marks, but beat predicting no change between like cases. Against 24 measured levels of transition metals placed likewise, HSE06 was 0.18 eV off on average (13% of the gap). That passed our check. Against 9 measured levels in insulators, which are less surely assigned, HSE06 gave a value for 7, and was 0.54 eV off on average (8% of the insulator's calculated gap), mostly too low. That missed our marks, but beat predicting no change between like cases. Against 36 measured valence offsets at insulators, HSE06 was 0.73 eV off on average (36% of their size), mostly too low. That missed our marks, but beat predicting no change between like cases. HSE06's isotropic hyperfine couplings were a median of 22% from 9 measured ones. That missed our marks, but beat predicting no change between like cases."], "members": [{"member": "interstitial Cl, in charge 0, 0.1 Å into the amorphous InGaZnO₄ from interface 2, amorphous InGaZnO₄ over amorphous SiO₂; in charge −1, 0.0 Å into the amorphous InGaZnO₄ from interface 2, amorphous InGaZnO₄ over amorphous SiO₂ (started beside O222)", "note": "In HSE06 these two charges are never the lowest together.", "HSE06": 0.98, "HISS": 1.33, "TASK": -0.04, "r²SCAN": 0.22}, {"member": "interstitial N, in charge 0, 1.8 Å into the amorphous InGaZnO₄ from interface 2, amorphous InGaZnO₄ over amorphous SiO₂; in charge −1, 0.8 Å into the amorphous InGaZnO₄ from interface 2, amorphous InGaZnO₄ over amorphous SiO₂ (started beside O222)", "note": "In HSE06 these atoms have left their sites in the clean stack, by up to 1.8 Å: in charge −1, O222. The energies and levels of such a charge include that rearrangement. ", "HSE06": 3.23, "HISS": 3.97, "TASK": 2.49, "r²SCAN": 2.32}, {"member": "interstitial O, in charge 0, 1.7 Å into the amorphous InGaZnO₄ from interface 2, amorphous InGaZnO₄ over amorphous SiO₂; in charge −1, 1.0 Å into the amorphous InGaZnO₄ from interface 2, amorphous InGaZnO₄ over amorphous SiO₂ (started beside O222)", "note": "In HSE06 these two charges are never the lowest together. In charge −2 the atoms ended in different forms in HSE06 and r²SCAN, so part of their difference is one of structure. A cell of twice the area moves HSE06's energy of charge +2 by +0.23 eV and −2 by +0.34 eV, so the values aren't converged to better than that. In a cell of twice the area, charge −1 relaxed to other bonds, which is part of its change there.", "HSE06": 2.68, "HISS": 3.39, "TASK": 1.29, "r²SCAN": 1.35}], "agreement": {"margin": 0.05, "HISS against HSE06": {"on_each_member's_sign": {"agree": 3, "disagree": 0}, "on_each_pair's_order": {"agree": 3, "disagree": 0}, "mean_difference": 0.6, "mean_absolute_difference_as_percent_of_the_mean_size": 26.1, "mean_absolute_difference_in_changes_between_members_as_percent_of_their_mean_size": 17.3}, "TASK against HSE06": {"on_each_member's_sign": {"agree": 2, "disagree": 0, "too_close_to_tell": 1}, "on_each_pair's_order": {"agree": 3, "disagree": 0}, "mean_difference": -1.05, "mean_absolute_difference_as_percent_of_the_mean_size": 45.7, "mean_absolute_difference_in_changes_between_members_as_percent_of_their_mean_size": 28.9}, "r²SCAN against HSE06": {"on_each_member's_sign": {"agree": 3, "disagree": 0}, "on_each_pair's_order": {"agree": 3, "disagree": 0}, "mean_difference": -1.0, "mean_absolute_difference_as_percent_of_the_mean_size": 43.5, "mean_absolute_difference_in_changes_between_members_as_percent_of_their_mean_size": 25.3}}}]}